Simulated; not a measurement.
{"formula": "WCl3", "space_group": "P1", "property": "magnetic ground state among collinear orders", "method": {"name": "r²SCAN+U+rVV10 (U = 3 eV on W)", "program": "dft", "known_error": "On oxides and halides with a U in our tests, it told rightly whether a magnet has a net moment or is an antiferromagnet in 158 of 184, missed measured ordered moments by 0.3 μB on average, and gave an order to 10 of 11 that really have none. Its competing phases and elements may have used any of our builds. Put on one zero, their energies agreed within 0.13 meV per atom in nine of ten, but about one magnetic run in fifty ended in another state."}, "notes": ["The moments are spins alone, and a site's is that within a sphere whose radius is about 0.4 of its atom's shortest bond. That holds only a third to three quarters of a 4d or 5d ion's spin.", "A label such as W2 counts that element's sites, in the structure's order.", "The values with spin–orbit coupling rest on a further run, with no atom moved and the spins started along c. All the others leave it out.", "Another structure of this formula may hold other molecules, as an isomer does, and then isn't a form of the same compound.", "The magnetic orders were compared without spin–orbit coupling, which is strong on W, and can change which is lowest.", "With a U, an order of the d orbitals can distort a crystal far more than it really does."], "caution": "Some of these results are doubtful; see the notes after them.", "structure": {"cell": {"a": 8.559, "b": 9.115, "c": 9.139, "alpha": 110.78, "beta": 108.31, "gamma": 107.91}, "sites": [["W", "1a", 0, 0, 0], ["W", "1a", 0.0461, 0.7204, 0.5332], ["W", "1a", 0.1936, 0.7728, 0.9102], ["W", "1a", 0.2856, 0.0974, 0.8578], ["W", "1a", 0.7646, 0.6262, 0.6714], ["W", "1a", 0.8642, 0.9548, 0.6257], ["Cl", "1a", 0.0667, 0.5657, 0.2779], ["Cl", "1a", 0.1312, 0.2196, 0.7077], ["Cl", "1a", 0.1881, 0.9204, 0.1853], ["Cl", "1a", 0.2296, 0.6006, 0.6622], ["Cl", "1a", 0.2783, 0.2735, 0.1198], ["Cl", "1a", 0.3324, 0.9644, 0.6084], ["Cl", "1a", 0.3673, 0.668, 0.0606], ["Cl", "1a", 0.4924, 0.3725, 0.5699], ["Cl", "1a", 0.4927, 0.0208, 0.0249], ["Cl", "1a", 0.5586, 0.3517, 0.9633], ["Cl", "1a", 0.5611, 0.7057, 0.5048], ["Cl", "1a", 0.6929, 0.0627, 0.4768], ["Cl", "1a", 0.7134, 0.755, 0.9189], ["Cl", "1a", 0.7667, 0.4461, 0.4079], ["Cl", "1a", 0.8212, 0.123, 0.8693], ["Cl", "1a", 0.864, 0.8038, 0.3484], ["Cl", "1a", 0.9234, 0.5072, 0.8225], ["Cl", "1a", 0.9761, 0.1508, 0.2535]], "relaxed_in": "r²SCAN+U+rVV10 (U = 3 eV on W)", "starting_structure": "a calculated one from the Materials Project"}, "values": {"magnetic_order": "ferrimagnetic", "kind_of_order_is_decided_in_this_method": true, "net_moment_μB_per_formula_unit": 0.0, "site_moments_μB": {"W2": 1.29, "W1": 1.33, "W4": 0.7, "W5": -0.7, "W3": -1.34, "W6": -1.29, "Cl11": -0.03, "Cl6": 0.03}, "with_spin_orbit": {"sizes_of_spin_moments_μB": {"W": {"from": 0.68, "to": 1.3}}}, "without_it_on_the_same_k_points": {"sizes_of_spin_moments_μB": {"W": {"from": 0.7, "to": 1.34}}}, "list_of_orders": [{"order": "the ground state's order (spins opposed in 2/3 of the W–W pairs at 3.07 Å, 1/3 at 4.36 Å, 1/3 at 6.22 Å and 2/3 at 6.27 Å)", "energy_meV_per_magnetic_atom": -266}, {"order": "spins opposed in 2/3 of the W–W pairs at 3.07 Å, none at 4.36 Å, none at 6.22 Å and 2/3 at 6.27 Å", "energy_meV_per_magnetic_atom": -264}, {"order": "spins opposed in 2/3 of the W–W pairs at 3.07 Å, none at 4.36 Å, 2/3 at 6.22 Å and 2/3 at 6.27 Å", "energy_meV_per_magnetic_atom": -235}, {"order": "spins opposed in 2/3 of the W–W pairs at 3.07 Å, none at 4.36 Å, all at 6.22 Å and 1/3 at 6.27 Å", "energy_meV_per_magnetic_atom": -235}, {"order": "parallel spins (0.4 μB on W)", "energy_meV_per_magnetic_atom": 0}]}, "ground_state": {"method": "r²SCAN+U+rVV10", "program": "dft", "energy_above_hull_meV_per_atom": 253}, "notes_on_the_results": {"notes": ["By their coarse meshes of k-points, the list's energies can be several meV off.", "Some of its opposed spins lie within one molecule or ion, so they may only be paired there, with no long-range order.", "The crystal's relaxation began in space group R-3 with 24 atoms in the primitive cell, and didn't keep that symmetry.", "The crystal lies 253 meV per atom above another structure of this formula, in space group R-3.", "Its opposed W moments are equal, as in an antiferromagnet, and it counts as ferrimagnetic only because no symmetry relates their sites. Spins are opposed in all of the W2–W6 pairs at 3.05 Å and in all of the W1–W5 pairs at 3.07 Å.", "This is the lowest state found from 28 collinear starts. The list's distances and energies, per W, are from rougher runs with fewer k-points, on one structure close to the final one. With the two compared states relaxed and with the full k-points, this state lies 174 meV per W below parallel spins. The list leaves out further states, from −234 up.", "The electrons with a U may settle in several states, and this is the lowest that a search found in this cell. The orbitals with a U have less symmetry than the starting structure, and the atoms were free to follow.", "The gap in r²SCAN+U+rVV10 may be too narrow, but a U on Mo or W can also open a gap in a crystal that is really a metal.", "A U works against bonds between atoms of Mo or W, and favours moments in their place: in our tests with r²SCAN, it removed the pairs of MoO₂'s measured structure, and took the real La₂Mo₂O₇ from 9 to 67 meV per atom above the hull. Here such atoms have moments and lie near enough to bond, so those moments, the structure and any gap may be false, and the crystal may seem more stable than it is."]}}